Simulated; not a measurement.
{"formula": "Ba3FeUSe6", "space_group": "R-3c", "property": "effective masses", "method": {"name": "r²SCAN+rVV10 without spin–orbit coupling or phonons, as the bare bands' conductivity masses, averaged over each edge's carriers at 300 K", "program": "The DFT code and BoltzTraP2 26.3.1", "known_error": "We have no test on magnets or on bands as narrow as its holes', whose masses depend strongly on the functional, and whose real carriers often hop as small polarons."}, "notes": ["A carrier's mass is the harmonic mean over directions.", "The distance to the next band is the least at one k-point, among the states within 0.1 eV of the edge.", "The masses are averaged over magnetic domains.", "The moments are held in their order, which a real crystal may have lost at 300 K. Another order, even of nearly the same energy, can halve or double a heavy mass.", "Values are capped at 50 mₑ. A heavier mass is only rough, and the interpolation's noise can make it far too light.", "In reality an actinide's 5f bands are much changed by spin–orbit coupling and by correlation, which are left out, so the figures for any edge that is made of them are only a rough guide.", "The remaining notes are on the crystal's structure and ground state.", "A partly filled 5f shell has several states in r²SCAN, and a calculation can end in one that is up to 0.1 eV per atom above the lowest, with another gap and another ranking of the magnetic orders.", "The ground state's moments on uranium are the spins alone, without the orbital moments that spin–orbit coupling brings. The real moments on uranium, and their order, may be quite different, or they may vanish.", "r²SCAN puts the filled 5f levels of uranium too high and the empty ones too low, so the real gap may be much wider than r²SCAN's.", "r²SCAN+rVV10 can choose the wrong magnetic order, or give one to a crystal that really has none."], "caution": "Some of these results are doubtful; see the notes after them.", "structure": {"cell": {"a": 12.524, "c": 13.899}, "sites": [["Ba", "18e", 0.3818, 0, 0.25], ["Fe", "6b", 0, 0, 0], ["U", "6a", 0, 0, 0.25], ["Se", "36f", 0.028, 0.1825, 0.3851]], "relaxed_in": "r²SCAN+rVV10", "starting_structure": "a calculated one from the Materials Project"}, "values": {"electron_mass_mₑ": 2.7, "electron_masses_by_direction_mₑ": {"in the ab plane": 5.4, "along c": 1.4}, "electron_density_of_states_mass_mₑ": 3.4, "effective_density_of_conduction_states_at_300_K_per_cm3": 1.6e+20, "distance_to_the_next_conduction_band_of_its_spin_eV": 0.0, "hole_mass_mₑ": 28, "hole_masses_by_direction_mₑ": {"in the ab plane": "over 50", "along c": 12}, "hole_density_of_states_mass_mₑ": 11, "effective_density_of_valence_states_at_300_K_per_cm3": 8.9e+20, "distance_to_the_next_valence_band_of_its_spin_eV": 0.0}, "ground_state": {"method": "r²SCAN+rVV10", "program": "dft", "energy_above_hull_meV_per_atom": 0, "magnetic_order": "antiferromagnetic"}, "notes_on_the_results": {"notes": ["Holes: 93 mₑ in the ab plane and 11.5 along c, with a harmonic mean of 27.6. Their density-of-states mass, with all bands and valleys, is 10.8 mₑ. At the edge's own wavevector, the next band of its spin lies 0.05 eV lower. Among the states within 0.1 eV of the edge, that vertical distance falls to zero.", "The gap of these bands, 0.63 eV, is well under HSE06's, 1.90, so their edges may be other states than the real ones, or have other shapes.", "The magnetic cell is twice as large as the crystal's primitive cell. That folds the bands, so the next band can be the same one, brought from another wavevector.", "A check of the slopes at some points suggests that the interpolation makes the holes about 13% too heavy.", "The remaining notes are on the crystal's structure and ground state.", "In its magnetic order, a distortion shifts atoms by up to 0.03 Å, which is averaged out in the structure that is given.", "The ground state's band edges weren't searched for again with spin–orbit coupling, so its gap with that may be too wide."]}, "run_times": {"this_property": ["r²SCAN+rVV10 single point with band energies, 8 runs (44 atoms, 45 k-points, spin-polarised): from 74 s (bands at 1 k-point) to 9.7 min (bands at 160 k-points) on 16 vCPUs (AMD EPYC), summing to 49 min.", "BoltzTraP2, band interpolation and Boltzmann transport (44 atoms, 28 bands, 326 irreducible k-points): 6 s on 4 vCPUs (AMD EPYC).", "Together these used 13 vCPU-hours."]}}